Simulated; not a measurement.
{"formula": "Y2GeTe4", "space_group": "C2/m", "property": "refractive index and optical absorption", "method": {"name": "r²SCAN+rVV10 by independent particles, moved to HSE06's gap, without excitons, local fields, phonons or spin–orbit coupling", "program": "dft", "known_error": "In our tests on 54 crystals with direct gaps over 1.2 eV, it missed the refractive index measured below the gap by 3% on average, while Abbe numbers were about a quarter too high, and absorption near the edge was often only half the measured."}, "notes": ["If p, d or f levels of Te form a band edge, spin–orbit coupling mixes them, which can brighten a weak or forbidden transition, though not one that parity forbids, and can shrink the spread between polarisations.", "The onsets share the error of HSE06's gap. In our tests on 150 semiconductors to which it gave 1 to 4 eV, HSE06 missed the measured gap by 0.3 eV on average, and was up to about 1 eV too narrow in ionic ones.", "The remaining notes are on the crystal's structure and ground state.", "Without spin–orbit coupling, a narrow gap in r²SCAN+rVV10 of a compound of Sb, Te, Hg or Tl can be too wide as well as too narrow.", "With spin–orbit coupling a gap in r²SCAN+rVV10 is usually too narrow, so it needn't be nearer the real one than the gap without."], "caution": "Some of these results are doubtful; see the notes after them.", "structure": {"cell": {"a": 15.7, "b": 4.319, "c": 7.574, "beta": 117.35}, "sites": [["Y", "4i", 0.2629, 0, 0.2776], ["Ge", "2a", 0, 0, 0], ["Te", "4i", 0.1155, 0, 0.4425], ["Te", "4i", 0.371, 0, 0.0257]], "relaxed_in": "r²SCAN+rVV10", "starting_structure": "a calculated one from the Alexandria database"}, "values": {"refractive_index_at_long_wavelengths": 3.43, "electronic_permittivity": 11.8, "refractive_index_at_589_nm": 4.95, "refractive_index_at_589_nm_by_polarisation": {"nearly perpendicular to the ab plane": 4.1, "at 6° from a": 5.26, "along b": 5.41}, "birefringence_at_long_wavelengths": 0.193, "birefringence_at_589_nm": 1.306, "abbe_number": null, "onset_of_direct_absorption_at_1_per_μm_eV": 1.54, "onset_above_band_gap_eV": 0.28, "onset_of_direct_absorption_at_10_per_μm_eV": 2.01, "direct_absorption_at_589_nm_per_μm": 16, "efficiency_of_an_ideal_solar_cell_0.5_μm_thick_by_direct_absorption_percent": 24.4}, "ground_state": {"method": "r²SCAN+rVV10", "program": "dft", "energy_above_hull_meV_per_atom": 72, "magnetic_order": "none"}, "notes_on_the_results": {"notes": ["Every transition is moved up by 0.30 eV, which makes the least direct gap 1.47 eV, as in HSE06. The band gap in HSE06 is 1.27 eV, and without phonons nothing is absorbed between the two.", "The transition across r²SCAN+rVV10's least direct gap, at Γ, is forbidden or nearly so: its Kane energy 2|p|²/m is under 0.01 eV. The first transition at that point whose mean Kane energy is 1 eV or more lies 0.74 eV higher.", "Some polarisation reaches 1 per μm at 1.52 eV, and at 1.93 eV all of them do, a spread of 0.41 eV. The first polarisation lies at 48° from a and the last at 21° from a, 70° apart.", "Up to 8 eV, the mean ε₂, smoothed, has a peak of 19 at 2.4 eV.", "Light of 589 nm lies above the direct gap, so the index there is the real part of a complex one, which we haven't tested and which can change fast with the wavelength. The mean index doesn't rise from 656 nm to 486, where it is 4.43 and 3.78, so it has no Abbe number.", "Sunlight (AM1.5G) offers 36.9 mA/cm² above the band gap of 1.27 eV, of which a film 500 nm thick on a mirror, with no reflection at its front, absorbs 27.6 by direct transitions. With only the radiative loss of a perfect absorber with that gap, a film's efficiency would be 24.4%.", "Spin–orbit coupling, which is left out, narrows the least direct gap by 0.20 eV, and may move the onsets by as much."]}, "run_times": {"this_property": ["HSE06 single point with band energies (7 atoms, 80 k-points, bands at 4 k-points): 39 s on 16 vCPUs (AMD EPYC).", "r²SCAN+rVV10 single point with independent-particle optics, 2 runs (7 atoms, 80 k-points): 26 s (1 k-point for the optics, 23 empty bands) and 8.4 min (50 empty bands) on 4 vCPUs (AMD EPYC).", "Together these used 46 vCPU-minutes."]}}